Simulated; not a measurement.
{"formula": "SrBi2O6", "space_group": "P-31m", "property": "relaxed structure and ground state", "method": {"name": "MS2", "program": "VASP 6.6.1", "in_general": "The crystal is relaxed with density functional theory in VASP, a plane-wave PAW code, using MS2, a meta-GGA functional, with spin. DFT starts from a learned potential's guess (PET-MAD or PET-OMat) where that lies near the starting structure, and from the starting structure too where the guess goes far. A few collinear magnetic orders are tried wherever a moment survives, and the relaxation keeps the starting symmetry unless such an order lowers it. All this is at 0 K, for perfectly ordered crystals, without zero-point energy, spin–orbit coupling, a Hubbard U or long-range dispersion forces. VASP gives the energies, forces and stresses, and our own optimiser moves the atoms and the cell, with the stress corrected for the finite cutoff. In our tests, runs on one structure settled in states up to 0.17 eV per atom apart, and volumes were up to 8% too small."}, "structure": {"cell": {"a": 5.567, "c": 5.383}, "sites": [["Sr", "1a", 0, 0, 0], ["Bi", "2d", "1/3", "2/3", 0.5], ["O", "6k", 0.3706, 0, 0.2823]], "relaxed_in": "MS2", "starting_structure": "a measured one from the Crystallography Open Database", "before_relaxation": {"space_group": "P-31m", "cell": {"a": 5.541, "c": 5.34}, "sites": [["Sr", "1a", 0, 0, 0], ["Bi", "2d", "1/3", "2/3", 0.5], ["O", "6k", 0.3722, 0, 0.2764]]}}, "values": {"volume_Å3_per_atom": 16.05, "density_g_per_cm3": 6.91, "formation_energy_eV_per_atom": -1.422, "band_gap_eV": 1.64, "least_direct_gap_eV": 1.84, "magnetic_order": "none"}, "measured": ["Measured at an unlisted temperature: a = 5.541 Å and c = 5.340 Å (Kumada et al., Journal of Asian Ceramic Societies 2, 150, 2014; COD 1544910). The relaxed volume is 1.8% larger. In the measured cell, the relaxed fractional coordinates put every atom within 0.04 Å of its measured place."], "notes_on_the_results": {"notes": ["Relaxed SrBi₂O₆: space group P-31m, 9 atoms in the primitive cell, 16.05 Å³ per atom, 6.91 g/cm³", "Neighbours: Sr has 6 O at 2.56 Å [SrO₆ octahedron]. Bi has 6 O at 2.12 Å [BiO₆ octahedron, angles 81 to 95°]. O has 2 Bi at 2.12 Å (99° apart) and 1 Sr at 2.56 Å. The shortest Bi–Bi distance is 3.21 Å.", "Formation energy: −1.422 eV per atom, from fcc Sr (space group Fm-3m), rhombohedral Bi (space group R-3m) and O₂ molecules.", "Magnetism: no moments survive from a start with parallel spins.", "Band gap (MS2): 1.64 eV, indirect, from a point near k = (0.33, 0.33, 0.23) to Γ. The least direct gap is 1.84 eV, at Γ. Here k is in the reciprocal axes of the conventional cell."]}, "run_times": {"this_calculation": ["VASP, MS2 single point, 2 runs (9 atoms): 1.7 min (150 k-points) and 2.0 min (4×4×4 k-mesh, spin-polarised, light settings) on 4 vCPUs (Intel Xeon).", "The learned potential PET-OMat, finite-difference Hessian to precondition DFT's relaxation (9 atoms): 11 s on 4 vCPUs (AMD EPYC).", "VASP, MS2 relaxation (9 atoms, 4×4×4 k-mesh, 3 steps): 4.2 min on 4 vCPUs (Intel Xeon).", "VASP, MS2 single point with band energies (9 atoms, 80 k-points, bands at 102 k-points): 7.6 min on 4 vCPUs (Intel Xeon).", "Together these used 63 vCPU-minutes."]}}